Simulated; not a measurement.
{"formula": "La2SiO5", "space_group": "P2_1/c", "property": "doping limits", "method": {"name": "r²SCAN supercells of the charged native defects, at one k-point, corrected for their size, and set against HSE06's band edges", "program": "VASP 6.6.1, with our DFT code for the band edges and the permittivity, and pydefect 0.10.1 for the correction", "known_error": "Where two crystals' limits differed by 0.75 eV or more, the one with the lower value had reached the higher measured carrier density in 26 of 26 p-type pairs, mostly against three oxides, and 36 of 47 n-type ones, and in wide gaps the limits can be too hopeful by 0.7 eV or more."}, "notes": ["The limits are from vacancies of La, Si and O; the vacancy of a whole SiO₄ ion; interstitial La, Si and O; the antisites O on La, O on Si, La on O, Si on O and Si on La. Of the sites of O, only three were calculated. Net charges are in brackets, with any spin. With its electrons paired, each is taken at its usual charges, or, if it has none, at growing charges of both signs, up to one that is too great for it, and beyond 4 only as far as its ions' full charges lead. Unpaired electrons are tried where one of those states has a level for them. A listed state needn't be the defect's stable one anywhere in the gap, and at a high charge may include carriers that the host traps beside it. No molecular ion was calculated as an interstitial. The supercell has 64 atoms, and its images lie 9.7 Å apart. There, at one mean-value k-point, away from Γ, VASP relaxed 130 defect structures with PBEsol, and then, with r²SCAN, each defect's best at each charge that it held. A relaxation stops, often at its first step in the second functional, once it is predicted to gain under 4 meV more in the first or 8 meV in the second, and that gain is counted. One that runs out of steps may have up to 50 meV left. The size correction (after Kumagai and Oba) uses a static permittivity of 13.3 to 15.9 by axis.", "A limit is the Fermi level at which the first of these native defects costs nothing, and says nothing of whether a dopant dissolves or is shallow.", "The remaining notes are on the crystal's structure and ground state.", "The gap in r²SCAN is typically 20 to 30% too narrow, by our tests."], "caution": "The crystal's structure or ground state is in some doubt; see the notes after the results.", "structure": {"cell": {"a": 9.307, "b": 7.591, "c": 7.023, "beta": 108.86}, "sites": [["La", "4e", 0.0106, 0.125, 0.233], ["La", "4e", 0.3895, 0.1566, 0.0947], ["Si", "4e", 0.299, 0.5755, 0.0421], ["O", "4e", 0.112, 0.1269, 0.9531], ["O", "4e", 0.1207, 0.6313, 0.9944], ["O", "4e", 0.2916, 0.0725, 0.3674], ["O", "4e", 0.3656, 0.0372, 0.7515], ["O", "4e", 0.4087, 0.7412, 0.0529]], "relaxed_in": "r²SCAN", "starting_structure": "a calculated one from the Materials Project"}, "values": {"host_band_gap_eV": 6.24, "p_type_limit_above_valence_band_eV": 1.15, "n_type_limit_below_conduction_band_eV": null, "growth_for_these_limits": "the best for each doping"}, "ground_state": {"method": "r²SCAN", "program": "our DFT code", "energy_above_hull_meV_per_atom": 0, "magnetic_order": "none"}, "notes_on_the_results": {"notes": ["Aligned by the mean electrostatic potential, HSE06's valence-band top lies 0.71 eV below r²SCAN's, and its conduction-band bottom 0.40 eV above r²SCAN's, whose gap is 5.13 eV with the supercell's settings. The chemical potentials are bounded by the crystal's competing phases, calculated in our DFT code with r²SCAN at 0 K, and by O₂ at 1000 K and 1 bar, with free energies from CODATA and the NIST-JANAF tables. Any lower form of its own formula is ignored.", "p-type limit: 1.15 eV, counted from the valence-band top into the gap. With the Fermi level there, the O vacancy (2+) and the SiO₄ vacancy (4+) cost nothing. This is in the growth that favours p-type doping most, with chemical potentials, counted from the elements at 0 K, of −7.65 eV for La, −8.02 eV for Si and −1.10 eV for O, in equilibrium with O₂ gas at 1000 K and 1 bar.", "In that growth, with the Fermi level at the valence-band top, the formation energies, in the order in which the donors would pin it, are −2.30 eV for the O vacancy (2+), −4.61 eV for the SiO₄ vacancy (4+), −3.43 eV for La on O (5+), −2.70 eV for interstitial Si (4+), −1.71 eV for interstitial La (3+), −3.02 eV for Si on O (6+), −1.46 eV for the SiO₄ vacancy (3+, spin 1/2), 0.58 eV for Si on O (5+, spin 1/2), 0.58 eV for La on O (4+, spin 1/2), 1.86 eV for Si on O (4+), 1.91 eV for interstitial Si (3+, spin 1/2), 2.62 eV for La on O (3+), 1.21 eV for Si on La (+), 1.31 eV for the O vacancy (+, spin 1/2), 2.67 eV for interstitial La (2+, spin 1/2), 3.10 eV for O on Si (2+), 5.31 eV for Si on O (3+, spin 1/2), 7.06 eV for La on O (2+, spin 1/2), 3.99 eV for O on Si (+, spin 1/2), 8.64 eV for Si on O (2+), 5.22 eV for O on La (+, spin 1), 11.66 eV for La on O (+, spin 1) and 13.47 eV for Si on O (+, spin 1/2). For O on La (3+) there is only a rough estimate from PBEsol, by which it would pin the Fermi level later. Around the O vacancy (2+), its 4 nearest La (at first 2.39 to 2.46 Å away) move about 0.25 Å outwards, and its nearest O (at first 2.88 Å away) moves about 0.25 Å inwards.", "n-type limit: not settled, since the whole cell rearranged around O on Si (6−), which might pin first. The structures that did settle put it at 0.81 eV or more, counted from the conduction-band bottom into the gap. With the Fermi level at that value, the La vacancy (3−) and the Si vacancy (4−) cost nothing. This is with chemical potentials, counted from the elements at 0 K, of −1.77 eV for La, −0.17 eV for Si and −5.02 eV for O, in equilibrium with solid LaSi₂ from the Materials Project.", "In that growth, with the Fermi level at the conduction-band bottom, the formation energies, in the order in which the acceptors would pin it, are −2.42 eV for the La vacancy (3−), −3.23 eV for the Si vacancy (4−), −2.13 eV for O on La (5−), −0.71 eV for interstitial O (2−), −0.60 eV for Si on O (4−, spin 1), −0.39 eV for Si on O (3−, spin 1/2), −0.51 eV for Si on O (5−, spin 1/2), −0.14 eV for Si on O (2−), 0.68 eV for O on Si (5−, spin 1/2), 0.81 eV for O on La (4−, spin 1/2), 0.71 eV for the Si vacancy (3−, spin 1/2), 2.54 eV for O on Si (4−), 2.94 eV for O on La (3−), 2.36 eV for the La vacancy (2−, spin 1/2), 1.72 eV for Si on O (−, spin 1/2), 5.36 eV for O on Si (3−, spin 1/2), 5.95 eV for La on O (3−), 2.67 eV for interstitial O (−, spin 1/2), 5.43 eV for La on O (2−, spin 1/2), 7.44 eV for O on La (2−, spin 1/2), 9.40 eV for O on Si (2−), 6.43 eV for La on O (−), 11.68 eV for O on La (−) and 13.11 eV for O on Si (−, spin 1/2). Where a defect costs more at a greater charge, by these energies it never takes that charge with the Fermi level in the gap. Around the La vacancy (3−), its 7 nearest O (at first 2.39 to 2.64 Å away) move by 0.2 to 0.4 Å outwards.", "HSE06 often falls short in a gap this wide. DD-RSH-CAM, a hybrid whose exact exchange follows the crystal's screening in r²SCAN, puts the band edges 7.7 eV apart, by our DFT code and without spin–orbit coupling. In oxides that is often 0.5 eV or more too wide. With its edges in place of HSE06's, the same defects would give a p-type limit of 2.12 eV. In our tests on four oxides and nitrides, published n-type limits lay within about 0.2 eV of DD-RSH-CAM's, and three p-type ones between the two hybrids'.", "The SiO₄ vacancy (5+), O on La (2+), O on Si (4+) and O on Si (3+) are left out, since each doesn't hold that charge here, and takes electrons from the valence band or from distant atoms. Interstitial O (3−) is left out, since it doesn't hold that charge here, and gives electrons to the conduction band or to distant atoms. Whether a defect holds a charge was tested only in PBEsol or r²SCAN, so a state that is left out might be held with the Fermi level between r²SCAN's band edge and HSE06's.", "The remaining notes are on the crystal's structure and ground state.", "Learned potentials relaxed some other structures of this formula and put them higher, and DFT didn't calculate them, so one may still be lower."]}, "run_times": {"this_property": ["Our DFT code, r²SCAN single point (32 atoms, 24 k-points): 11 s on 4 vCPUs (AMD EPYC).", "Our DFT code, HSE06 single point with band energies (32 atoms, 12 k-points, bands at 4 k-points): 3.3 min on 16 vCPUs (AMD EPYC).", "Our DFT code, r²SCAN single point with band energies (32 atoms, 54 k-points, bands at 4 k-points): 13 s on 16 vCPUs (Intel Xeon).", "Our DFT code, r²SCAN DFPT Γ-point phonons, permittivity and Born charges with their ground state (32 atoms, 24 k-points, further k-points of its own for the field's response): 65 s on 16 vCPUs (AMD EPYC).", "pydefect, finite-size charge corrections, 181 runs: 2 to 4 s each on 4 vCPUs, summing to 7.3 min.", "Our DFT code, r²SCAN DFPT permittivity and Born charges with their ground state (32 atoms, 24 k-points, further k-points of its own for the field's response): 19 s on 16 vCPUs (AMD EPYC).", "Our DFT code, RPA@r²SCAN dielectric matrix at one q-point with its ground state (32 atoms, 2 k-points, 1,959 empty bands, 150 eV screening cutoff): 80 s on 16 vCPUs (AMD EPYC).", "Our DFT code, DD-RSH-CAM single point (32 atoms, 12 k-points): 1.9 min on 16 vCPUs (AMD EPYC).", "Our DFT code, DD-RSH-CAM's screened stand-in single point with band energies (32 atoms, 12 k-points, bands at 4 k-points): 3.3 min on 16 vCPUs (AMD EPYC).", "Its runs, timed or not, include those on the perfect crystal, and any on an element, but not those behind its hull of competing phases."]}}